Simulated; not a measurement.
{"formula": "Ca4RhO6", "space_group": "R-3c", "property": "relaxed structure and formation energy", "method": {"name": "r²SCAN", "program": "dft", "known_error": "On oxides and halides in our tests, it missed measured formation enthalpies by 0.07 eV per atom and volumes by 1% on average. Its competing phases and elements may have used one too. Put on one zero, their energies agreed within 0.13 meV per atom in nine of ten, but about one magnetic run in fifty ended in another state."}, "notes": ["A learned potential took the relaxation's first steps, and DFT finished it. No distortion of lower symmetry was looked for, except any that an order of spins or orbitals brings, so the crystal may be unstable against one.", "The hull is built from a list of measured and predicted phases of these elements, in the same method. Most of those were relaxed by a learned potential and then loosely by DFT, which in a few left the potential's cell as it was.", "In our tests the cohesive energies of 22 transition metals missed by 0.4 eV per atom on average, and a compound carries its elements' errors in proportion.", "A label such as Ca1 counts that element's sites, in the structure's order.", "The formation energy is relative to fcc Ca, fcc Rh and O₂ molecules.", "Our list of phases has no other structure of this formula, so none was compared.", "Without a U, r²SCAN can turn an insulating oxide or halide with moments into a metal.", "The calculation leaves out spin–orbit coupling, which is strong on Rh, and can change or remove the moments, and with them the order and any gap.", "r²SCAN can give a metal moments that are too large, or that the real one lacks, and can choose the wrong order."], "caution": "Some of these results are doubtful; see the notes after them.", "structure": {"cell": {"a": 9.282, "c": 11.134}, "sites": [["Ca", "6a", 0, 0, 0.25], ["Ca", "18e", 0.364, 0, 0.25], ["Rh", "6b", 0, 0, 0], ["O", "36f", 0.0315, 0.1911, 0.3961]], "relaxed_in": "r²SCAN", "before_relaxation": {"source": "a calculated one from the Alexandria database", "space_group": "R-3c", "cell": {"a": 9.385, "c": 11.251}, "sites": [["Ca", "6a", 0, 0, 0.25], ["Ca", "18e", 0.3632, 0, 0.25], ["Rh", "6b", 0, 0, 0], ["O", "36f", 0.0324, 0.192, 0.3955]]}}, "values": {"formation_energy_eV_per_atom": -2.613, "energy_above_hull_meV_per_atom": 15, "cohesive_energy_eV_per_atom": 5.41, "band_gap_eV": 0.0, "states_at_fermi_level_per_eV_per_atom": 0.11, "unenhanced_sommerfeld_coefficient_mJ_per_K2_per_mol_of_atoms": 0.26, "density_g_per_cm3": 4.31, "volume_Å3_per_atom": 12.59, "magnetic_order": "ferromagnetic", "kind_of_order_is_decided_in_this_method": false, "net_moment_μB_per_formula_unit": 1.0, "dimensions_of_bonding": 3, "is_polar": false, "nearest_neighbours_Å": {"Rh–O": 2.01, "Ca–O": 2.32}, "neighbours": {"Ca1": "6 O at 2.32 Å [distorted CaO₆ trigonal prism]", "Ca2": "8 O at 2.40 to 2.70 Å", "Rh": "6 O at 2.01 Å [RhO₆ octahedron]", "O": "1 Rh at 2.01 Å and 5 Ca at 2.32 to 2.70 Å"}, "shortest_distances_of_other_pairs_Å": {"Ca–Rh": 2.78, "Ca–Ca": 3.38}, "lowest_mixture_of_other_formulas": [{"formula": "CaO", "space_group": "Fm-3m", "share_of_atoms": 0.545, "formation_energy_eV_per_atom": -3.219, "structure_is_from": "the Materials Project"}, {"formula": "CaRhO3", "space_group": "Cmcm", "share_of_atoms": 0.455, "formation_energy_eV_per_atom": -1.919, "structure_is_from": "the Materials Project"}], "energy_above_that_mixture_meV_per_atom": 15}, "notes_on_the_results": {"notes": ["The states at the Fermi level are averaged over about 0.1 eV. Its bands overlap so little that this average may be what gives it most of them, so they and the Sommerfeld coefficient are only rough.", "Through its 6 O, Ca1 shares faces with 2 Rh, edges with 9 Ca, and corners with 6 Ca (Ca–O–Ca 166°). Through its 8 O, Ca2 shares faces with 4 Ca and 2 Rh, edges with 7 Ca, and corners with 6 Ca and 2 Rh. Through its 6 O, Rh shares faces with 8 Ca, and corners with 6 Ca.", "The relaxed crystal is itself among the listed phases, one built by analogy with a form of Sr₄RhO₆.", "The magnetic order is undecided, since the lowest states are too close to rank with confidence.", "A distortion to a lower symmetry strains the crystal by up to 0.9% and shifts atoms by up to 0.03 Å, which is averaged out in the structure that is given. Before that averaging, Rh has 6 O (2 at 1.99, 2 at 2.01 and 2 at 2.04 Å).", "Any gap is under 0.05 eV, as the valence and conduction bands touch or nearly do. They are at most 0.03 eV apart."]}, "run_times": {"relaxation_and_ground_state": ["The learned potential PET-MAD, first guess at the structure, which DFT may not use (22 atoms): 12 s on 4 vCPUs (AMD EPYC).", "r²SCAN single point, 3 runs (22 atoms): from 10 s (108 k-points, light settings) to 15 s (32 k-points, spin-polarised) on 4 vCPUs (AMD EPYC), summing to 38 s.", "r²SCAN single point, 18 runs (spin-polarised): from 6 s (22 atoms, 108 k-points, light settings) to 2.2 min (44 atoms, 250 k-points) on 16 vCPUs (AMD EPYC), summing to 11 min.", "r²SCAN relaxation, 3 runs (spin-polarised): from 27 s (22 atoms, 128 k-points, 5 steps) to 5.4 min (44 atoms, 250 k-points, 5 steps) on 16 vCPUs (AMD EPYC), summing to 7.8 min.", "r²SCAN single point with band energies, 4 runs (22 atoms, 320 k-points, spin-polarised): from 35 s (bands at 5 k-points) to 71 s (bands at 218 k-points) on 16 vCPUs (AMD EPYC), summing to 3.1 min.", "Together these used 5.9 vCPU-hours."]}}